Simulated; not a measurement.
{"formula": "Ba3GdFe2O9", "space_group": "P3m1", "property": "orbital make-up of the electronic states", "method": {"name": "r²SCAN+U (U = 2.5 eV on Fe), with Löwdin's projections of the states", "program": "our DFT code", "known_error": "In our tests on eleven compounds of Cr to Ni, VASP's U, which acts on other orbitals than our DFT code's, gave the d states 1 to 9 points more of the valence edge, in one made the lowest empty state another band's, and moved the d states' centre up by up to 0.4 eV and the anion's p down by up to 0.6 in the five where those were compared, while another choice of orbitals often changes a share by 10 to 60% of itself."}, "notes": ["Our DFT code projects the states on free atoms' orbitals, made orthogonal by Löwdin's method, and our own script averages over energy, so counts and shares are approximate.", "A shell's centre is the mean energy of the middle 80% of its filled states, over all its element's atoms, and its marks are the means around their 10% and 90% points. Its count includes its share of the bonds, so a formally empty shell has one too.", "What a shell has below the lowest energy that is counted, as in the 2s bands of N, O and F, is left out, so its count can be short.", "r²SCAN puts Gd's filled 4f states about 3 eV too high, and its empty ones too low.", "Energies are from the valence-band top, and states are counted down to −12 eV, or −17 for Ba 5p. A shell may have gaps between its marks, so its centre is a mean and needn't be a level. Weight in a distant band can pull a mark far out, and the centre too.", "The U lowers the filled states of the shell that it acts on and raises the empty ones, so these figures depend on its size.", "The shares of the highest filled and the lowest empty state are means over any states that are degenerate with them. Those within 0.3 eV can differ, since a flatter band nearby can outweigh that state.", "The rest of the states lies in shells that aren't named, such as most elements' outer s, or in no orbital, as between the atoms. Most metals' empty p shells aren't projected on, so their neighbours' counts and shares take in part of that weight.", "The empty d shell of Ba is projected on for the shares, and not for the counts.", "The d shells of Ba and Gd are wide enough to take in part of the neighbours' states, so their weight in the filled states can be too high.", "These states are calculated without spin–orbit coupling, which would split Ba 5p and Gd 4f.", "The remaining notes are on the crystal's structure and ground state.", "In our tests on oxides, the gap in r²SCAN with a U missed measured ones by 0.5 eV on average, and was about as often too wide as too narrow.", "r²SCAN+U can choose the wrong magnetic order, or give one to a crystal that really has none."], "caution": "The crystal's structure or ground state is in some doubt; see the notes after the results.", "structure": {"cell": {"a": 5.84, "c": 14.449}, "sites": [["Ba", "1a", 0, 0, 0], ["Ba", "1a", 0, 0, 0.4988], ["Ba", "1b", "1/3", "2/3", 0.1508], ["Ba", "1b", "1/3", "2/3", 0.8541], ["Ba", "1c", "2/3", "1/3", 0.3417], ["Ba", "1c", "2/3", "1/3", 0.6595], ["Gd", "1a", 0, 0, 0.2484], ["Gd", "1a", 0, 0, 0.7495], ["Fe", "1b", "1/3", "2/3", 0.409], ["Fe", "1b", "1/3", "2/3", 0.5891], ["Fe", "1c", "2/3", "1/3", 0.0905], ["Fe", "1c", "2/3", "1/3", 0.907], ["O", "3d", 0.1797, 0.8203, 0.6554], ["O", "3d", 0.1807, 0.8193, 0.3423], ["O", "3d", 0.4763, 0.5237, 0.4963], ["O", "3d", 0.5202, 0.4798, 0.0102], ["O", "3d", 0.8187, 0.1813, 0.1637], ["O", "3d", 0.8269, 0.1731, 0.8383]], "relaxed_in": "r²SCAN+U (U = 2.5 eV on Fe)", "starting_structure": "a guess, made by putting other elements into another crystal's structure, and relaxing or resizing it with learned potentials"}, "values": {"filled_shells": {"Ba 5p": {"electrons_per_atom": 5.9, "centre_eV": -11.53, "lower_mark_eV": -11.9, "upper_mark_eV": -10.6}, "Gd 5d": {"electrons_per_atom": 1.4, "centre_eV": -3.38, "lower_mark_eV": -7.3, "upper_mark_eV": -1.7}, "Gd 4f": {"electrons_per_atom": 7.1, "centre_eV": -2.76, "lower_mark_eV": -3.4, "upper_mark_eV": -1.9}, "Fe 3d": {"electrons_per_atom": 5.6, "centre_eV": -5.93, "lower_mark_eV": -7.4, "upper_mark_eV": -2.7}, "O 2p": {"electrons_per_atom": 5.0, "centre_eV": -2.71, "lower_mark_eV": -5.2, "upper_mark_eV": -1.2}}, "shares_within_0.3_eV_of_the_valence_band_top_percent": {"O 2p": 67, "Fe 3d": 22, "Gd 5d": 3, "Ba 5d": 2, "Gd 4f": 2, "the rest": 5}, "shares_within_0.3_eV_of_the_conduction_band_bottom_percent": {"O 2p": 59, "Fe 3d": 31, "Ba 5d": 2, "Gd 4f": 2, "Gd 5d": 1, "the rest": 5}, "shares_of_the_highest_filled_state_percent": {"O 2p": 69, "Fe 3d": 20, "Gd 4f": 3, "Ba 5d": 2, "Gd 5d": 2, "the rest": 4}, "shares_of_the_lowest_empty_state_percent": {"O 2p": 59, "Fe 3d": 30, "Gd 5d": 2, "Ba 5d": 2, "Gd 4f": 2, "the rest": 5}, "other_spins_edge_below_the_valence_band_top_eV": 0.71, "other_spins_edge_above_the_conduction_band_bottom_eV": 0.2, "top_and_bottom_have_opposite_spins": false}, "ground_state": {"method": "r²SCAN+U", "program": "our DFT code", "energy_above_hull_meV_per_atom": 11, "magnetic_order": "ferrimagnetic"}, "notes_on_the_results": {"notes": ["The highest energy at which Ba 5p holds most of the states is −11.02 eV, and the next band begins 3.45 eV above that.", "The remaining notes are on the crystal's structure and ground state.", "The crystal's relaxation began in space group P6_3/mmc with 30 atoms in the primitive cell, and didn't keep that symmetry.", "Against the structure on which the magnetic orders were first compared, the lowest one's relaxation shifts atoms by up to 0.14 Å.", "The electrons with a U may settle in several states, and this is the lowest that a search found in this cell."]}, "run_times": {"this_property": ["Our DFT code, r²SCAN+U single point with density of states, 2 runs (30 atoms, 108 k-points, 484-point k-mesh for the density of states, spin-polarised): 6.3 to 6.5 min each on 16 vCPUs (Intel Xeon).", "Of these, the runs added for the analysis of the shells (methods run: r²SCAN+U) used 1.7 vCPU-hours.", "Of these, the runs added for the analysis of the band edges (methods run: r²SCAN+U) used 1.7 vCPU-hours.", "A calculation may also rest on runs that weren't added for it."]}}